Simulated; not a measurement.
{"formula": "La2Zn", "space_group": "C2/m", "property": "Bader charges", "method": {"name": "r²SCAN, with Bader's analysis of the density", "program": "our DFT code", "known_error": "In our tests on over 100 crystals, our DFT code's and VASP's mean charges of an element differed by 0.01 e in the median, and by about 0.3 e at most, in perchlorates, where our DFT code's match a calculation with all the electrons."}, "notes": ["Sites are numbered by element in the order of the structure's list, and are given only where an element's atoms differ by 0.05 e or more.", "A Bader charge is not an oxidation state: in a salt it's usually smaller, and in an alloy it also counts how the atoms share the space.", "Our own script averages the atoms' charges, and gives any maximum of the density on a bond between two like atoms of a non-metal or metalloid to those atoms.", "Electrons between the atoms, as in an electride, count as an atom's unless the density has a maximum there."], "values": {"mean_charges_e": {"La": 0.57, "Zn": -1.14}, "charges_of_unlike_sites_e": {"La1": 0.79, "La2": 0.34}, "mean_basin_volumes_Å3": {"La": 31.3, "Zn": 27.6}}, "structure": {"cell": {"a": 12.464, "b": 3.766, "c": 9.169, "beta": 123.09}, "sites": [["La", "4i", 0.0842, 0, 0.3462], ["La", "4i", 0.3411, 0, 0.942], ["Zn", "4i", 0.3762, 0, 0.3475]], "relaxed_in": "r²SCAN", "starting_structure": "a calculated one from the Alexandria database"}, "ground_state": {"method": "r²SCAN", "program": "our DFT code", "energy_above_hull_meV_per_atom": 57, "magnetic_order": "none"}, "notes_on_the_results": {"notes": ["The remaining notes are on the crystal's structure and ground state.", "The crystal lies 57 meV per atom above another structure of this formula, one built by analogy with a form of La₂Mg, in space group I4/mmm."]}, "run_times": {"this_property": ["Our DFT code, r²SCAN single point with Bader charges (6 atoms, 525 k-points): 56 s on 4 vCPUs (Intel Xeon)."]}}